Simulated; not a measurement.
{"material": "I4/mmm In(101) on P4/nmm LaCuOSe(100)", "family": "metals on semiconductors and insulators", "design": {"substrate": "LaCuOSe", "film": "In", "fit": 1}, "method": "One abrupt interface between two stoichiometric slabs in vacuum, at 0 K, with the film strained to the substrate. Indices are on the axes of each space group's standard setting. Each crystal was relaxed beforehand in r²SCAN+rVV10 in VASP. The learned potential PET-MAD ranked its faces and endings, and with D3 chose the arrangement, and but for magnetic metals and some other magnets set the film's thinning and inner displacements and each slab's far face, which DFT holds as they are. r²SCAN+rVV10 in our DFT code (PAW, 480 eV, dipole correction) relaxed up to 6 Å on each side of the interface, and the same atoms of each slab alone, for up to three pairs of endings. The values are those of the pair with the highest work of separation less the cost of its two cuts, which is the potential's less what the bare slabs gain in DFT. Band edges are those of the unstrained bulk crystals in HSE06, plus any spin–orbit shift from r²SCAN in VASP, lined up by the atoms' potentials in each slab's middle, and followed to the interface along any field there.", "check_against_measurements": {"summary": "The barriers were compared with published measurements on 249 pairs, whatever face was measured and with a pair's two barriers related by its measured gap, and were 0.45 eV off for electrons and 0.53 for holes (root mean square), with the largest misses on wide gaps. Their differences between two substrates under one metal beat predicting none, though for electrons only narrowly without the gaps of over 5 eV, but those between two metals on one substrate didn't: they were 0.44 eV off against 0.38, though 70% of those measured at 0.2 eV or more had the right sign. The works were compared with those of 62 pairs, mostly from liquid drops on ceramics or glass and then raised by 28% (the median by which the solid metals' calculated surface energies exceed their liquids' measured surface tensions), and were 0.76 J/m² too high on average, most of all on nitrides, SiC and diamond, and their differences were worse than predicting none (1.04 against 0.54 J/m²). The dipole is unchecked. Where two metals' barriers were calculated to differ by 0.65 eV or more, the measured difference was typically a third of that, so a ranking of metals is the calculation's, and may not hold in real contacts. The 25 electron barriers that were calculated at 0.6 eV or less, with 1.5 eV or more for holes, were 0.5 eV too low on average. About a fifth of the library was added after this comparison: most of its magnets, ordered alloys and semimetals, every crystal of over 24 atoms, and those with Pr, Nd or a noble gas. Eleven electron barriers with those metals, seven of them Cr's, were then 0.77 eV off, or 0.43 without Cr on BN, which was 2.2 eV too low. Three more were stopped unfinished.", "properties": {"electron barrier": {"bar": "missed, with an error in a change of substrate of 0.63 eV, against a bar of 0.40 and 1.31 for predicting no change", "least_change_taken_as_resolved": "0.65 eV"}, "hole barrier": {"bar": "missed, with an error in a change of substrate of 0.80 eV, against a bar of 0.40 and 1.71 for predicting no change", "least_change_taken_as_resolved": "0.8 eV"}}, "failed": {"a barrier's change between two metals on one substrate": "an error of 0.44 eV, against a bar of 0.40 and 0.38 for predicting no change", "work of separation": "an error in a change of 1.04 J/m², against a bar of 0.45 and 0.54 for predicting no change"}}, "warnings": ["Nothing tests how far the two crystals would react in time, or whether this interface could be grown. Other faces, endings or oxygen contents can give very different values."], "caution": "Some of these results are doubtful; see the notes after them.", "substrate": {"formula": "LaCuOSe", "space_group": "P4/nmm", "face": "(100)", "cells_in_the_ending": 1, "outer_planes_before_relaxing": "LaCuOSe, LaCuOSe at 2.0 Å", "on_the_relaxed_bare_face": "each element's outermost atom lies at a depth of 0.0 Å for Se, 0.0 Å for O, 0.2 Å for La and 0.7 Å for Cu", "hse06_gap_eV": 2.62, "r2scan_rvv10_gap_without_spin_orbit_coupling_eV": 1.82, "spin_orbit_coupling_included": true, "bare_ionisation_energy_eV": 4.31, "bare_electron_affinity_eV": 1.68}, "film": {"formula": "In", "space_group": "I4/mmm", "face": "(101)", "cells_in_the_ending": 1, "outer_planes_before_relaxing": "In, In at 2.7 Å", "note": "The lattice lengths are the unstrained crystal's, and the bare levels the strained film's.", "bare_work_function_eV": 4.02}, "fit": "11 cells of In(101) on 3 of LaCuOSe(100), with [1-2-1] along [001], in 106.1 Å² and 163 atoms; the film is strained by +3.1% and −1.8% in the plane and −0.8% along its normal", "values": {"electron_barrier_eV": 1.5, "hole_barrier_eV": 1.13, "work_of_separation_J_per_m2": 0.76, "shortest_distance_across_A": 2.25, "interface_dipole_eV": 0.84}, "standard_errors": {}, "definitions": {"electron_barrier_eV": "The substrate's conduction edge less the Fermi level.", "hole_barrier_eV": "The Fermi level less the substrate's valence edge.", "work_of_separation_J_per_m2": "The energy to part the interface into two relaxed slabs, with the film still strained.", "shortest_distance_across_A": "The shortest distance between an atom of the substrate and one of the film.", "interface_dipole_eV": "How far joining raises the film's levels against the substrate's, from where a common vacuum level puts them."}, "search": ["the learned potential PET-MAD, with D3's dispersion, relaxed 32 placings, and has a work of separation of 0.72 J/m² for this one", "LaCuOSe ends, before relaxing and in one cell of its face, in LaCuOSe, LaCuOSe at 2.0 Å"], "other_endings": [], "bonding": "shortest distance across 2.25 Å (In–O, the film's atom first); contacts within 1.17 times their covalent radii and 0.7 Å of both atoms' shortest: In–O 1.9 per nm² at 2.25–2.26 Å, In–Cu 2.8 per nm² at 2.61–2.69 Å, In–Se 2.8 per nm² at 2.82–2.93 Å, In–La 2.8 per nm² at 3.57–3.59 Å", "structure": {"cell_A": [[0.0, 8.748, 0.0], [-12.128, 0.0, 0.0], [0.0, 0.0, 43.2]], "symbols": "La Cu O Se La Cu O Se La Cu O Se La Cu O Se La Cu O Se La Cu O Se La Cu O Se La Cu O Se La Cu O Se La Cu O Se La Cu O Se La Cu O Se La Cu O Se La Cu O Se La Cu O Se La Cu O Se La Cu O Se La Cu O Se La Cu O Se La Cu O Se La Cu O Se La Cu O Se La Cu O Se La Cu O Se La Cu O Se La Cu O Se La Cu O Se In In In In In In In In In In In In In In In In In In In In In In In In In In In In In In In In In In In In In In In In In In In In In In In In In In In In In In In", "substrate_atoms": 108, "positions_from_the_learned_potential_A": [[-6.06, 2.94, 7.02], [-8.08, 8.45, 7.37], [-8.08, 3.96, 6.84], [-6.06, 7.38, 6.78], [-8.08, 5.52, 8.71], [-6.06, 8.58, 8.97], [-6.06, 4.32, 8.81], [-8.08, 1.45, 9.02], [-6.06, 3.16, 10.94], [-8.08, 8.65, 10.96], [-8.08, 4.39, 10.86], [-6.06, 7.19, 10.94], [-8.09, 5.61, 12.92], [-6.06, 0.0, 12.92], [-6.06, 4.37, 12.92], [-8.09, 1.47, 12.92], [-6.06, 3.14, 14.94], [-8.09, 0.0, 14.94], [-8.09, 4.37, 14.94], [-6.06, 7.28, 14.94], [-8.09, 5.61, 16.96], [-6.06, 0.0, 16.96], [-6.06, 4.37, 16.96], [-8.09, 1.47, 16.96], [-6.07, 3.14, 18.95], [-8.08, 8.67, 18.91], [-8.07, 4.39, 19.02], [-6.06, 7.2, 18.98], [-8.07, 5.52, 21.13], [-6.05, 8.74, 20.87], [-6.06, 4.27, 21.08], [-8.09, 1.44, 20.93], [-6.06, 2.85, 22.91], [-8.11, 0.03, 22.99], [-8.08, 4.06, 23.13], [-6.04, 7.38, 22.93], [-2.02, 2.94, 7.02], [-4.04, 8.45, 7.37], [-4.04, 3.96, 6.84], [-2.02, 7.38, 6.78], [-4.04, 5.52, 8.71], [-2.01, 8.58, 8.97], [-2.02, 4.32, 8.81], [-4.04, 1.45, 9.02], [-2.02, 3.16, 10.94], [-4.04, 8.65, 10.96], [-4.04, 4.39, 10.86], [-2.02, 7.19, 10.94], [-4.04, 5.61, 12.92], [-2.02, 0.0, 12.92], [-2.02, 4.37, 12.92], [-4.04, 1.47, 12.92], [-2.02, 3.14, 14.94], [-4.04, 0.0, 14.94], [-4.04, 4.37, 14.94], [-2.02, 7.28, 14.94], [-4.04, 5.61, 16.96], [-2.02, 0.0, 16.96], [-2.02, 4.37, 16.96], [-4.04, 1.47, 16.96], [-2.02, 3.15, 18.95], [-4.05, 8.67, 18.9], [-4.05, 4.38, 19.01], [-2.03, 7.2, 18.97], [-4.05, 5.53, 21.11], [-2.01, 8.68, 20.91], [-2.05, 4.3, 21.04], [-4.01, 1.44, 20.92], [-1.98, 2.96, 22.92], [-3.96, 8.7, 22.87], [-4.06, 4.11, 23.12], [-1.99, 7.26, 22.94], [-10.11, 2.94, 7.02], [-12.12, 8.45, 7.37], [-12.13, 3.96, 6.84], [-10.1, 7.38, 6.78], [-12.13, 5.52, 8.71], [-10.1, 8.58, 8.97], [-10.11, 4.32, 8.81], [-12.12, 1.45, 9.02], [-10.11, 3.16, 10.94], [-12.12, 8.65, 10.96], [-12.13, 4.39, 10.86], [-10.1, 7.19, 10.94], [0.0, 5.61, 12.92], [-10.11, 0.0, 12.92], [-10.11, 4.37, 12.92], [0.0, 1.47, 12.92], [-10.11, 3.14, 14.94], [0.0, 0.0, 14.94], [0.0, 4.37, 14.94], [-10.11, 7.28, 14.94], [0.0, 5.61, 16.96], [-10.11, 0.0, 16.96], [-10.11, 4.37, 16.96], [0.0, 1.47, 16.96], [-10.1, 3.15, 18.95], [-12.12, 8.65, 18.89], [-12.13, 4.38, 19.01], [-10.1, 7.2, 18.97], [-12.13, 5.52, 21.12], [-10.1, 8.74, 20.85], [-10.08, 4.3, 21.04], [-0.01, 1.43, 20.88], [-10.17, 2.93, 22.89], [-12.12, 8.7, 22.82], [-0.0, 4.05, 22.96], [-10.08, 7.31, 22.89], [-4.44, 7.39, 36.42], [-6.33, 7.87, 33.74], [-4.9, 0.42, 31.14], [-4.29, 7.27, 27.28], [-4.15, 4.94, 25.19], [-6.65, 1.03, 36.42], [-8.53, 1.5, 33.74], [-7.1, 2.8, 31.14], [-6.74, 0.46, 28.38], [-6.86, 7.2, 25.65], [-5.55, 4.21, 36.42], [-7.43, 4.68, 33.74], [-6.0, 5.98, 31.14], [-5.41, 4.63, 28.57], [-5.93, 2.71, 26.44], [-9.96, 0.23, 36.42], [-11.84, 0.71, 33.74], [-10.41, 2.01, 31.14], [-10.03, 8.72, 27.88], [-10.32, 6.63, 25.6], [-8.85, 3.41, 36.42], [-10.74, 3.89, 33.74], [-9.31, 5.19, 31.14], [-8.67, 3.07, 28.48], [-8.45, 1.06, 25.45], [-7.75, 6.59, 36.42], [-9.63, 7.07, 33.74], [-8.2, 8.37, 31.14], [-8.03, 6.33, 28.59], [-8.07, 4.52, 25.33], [-1.14, 8.18, 36.42], [-3.02, 8.66, 33.74], [-1.59, 1.21, 31.14], [-1.3, 8.07, 27.82], [-1.2, 6.04, 25.45], [-0.03, 2.62, 36.42], [-1.92, 3.09, 33.74], [-0.49, 4.39, 31.14], [-0.03, 2.06, 28.67], [-0.0, 0.8, 25.33], [-11.06, 5.8, 36.42], [-0.81, 6.28, 33.74], [-11.51, 7.57, 31.14], [-11.25, 5.74, 28.61], [-10.84, 3.56, 26.33], [-3.34, 1.82, 36.42], [-5.22, 2.3, 33.74], [-3.79, 3.6, 31.14], [-3.59, 1.52, 28.55], [-3.77, 0.82, 25.35], [-2.24, 5.0, 36.42], [-4.12, 5.48, 33.74], [-2.69, 6.78, 31.14], [-2.31, 5.12, 28.63], [-1.9, 3.06, 26.46]], "relaxed_positions_A": [[-6.06, 2.94, 7.02], [-8.08, 8.45, 7.37], [-8.08, 3.96, 6.84], [-6.06, 7.38, 6.78], [-8.08, 5.52, 8.71], [-6.06, 8.58, 8.97], [-6.06, 4.32, 8.81], [-8.08, 1.45, 9.02], [-6.06, 3.16, 10.94], [-8.08, 8.65, 10.96], [-8.08, 4.39, 10.86], [-6.06, 7.19, 10.94], [-8.09, 5.61, 12.92], [-6.06, 0.0, 12.92], [-6.06, 4.37, 12.92], [-8.09, 1.47, 12.92], [-6.06, 3.14, 14.94], [-8.09, 0.0, 14.94], [-8.09, 4.37, 14.94], [-6.06, 7.28, 14.94], [-8.09, 5.61, 16.96], [-6.06, 0.0, 16.96], [-6.06, 4.37, 16.96], [-8.09, 1.47, 16.96], [-6.07, 3.14, 18.97], [-8.09, 8.69, 18.94], [-8.07, 4.39, 19.02], [-6.07, 7.22, 18.97], [-8.07, 5.53, 21.14], [-6.08, 8.74, 20.87], [-6.07, 4.27, 21.09], [-8.1, 1.46, 20.93], [-6.07, 2.87, 22.93], [-8.12, -0.0, 22.97], [-8.07, 4.09, 23.17], [-6.04, 7.39, 22.92], [-2.02, 2.94, 7.02], [-4.04, 8.45, 7.37], [-4.04, 3.96, 6.84], [-2.02, 7.38, 6.78], [-4.04, 5.52, 8.71], [-2.01, 8.58, 8.97], [-2.02, 4.32, 8.81], [-4.04, 1.45, 9.02], [-2.02, 3.16, 10.94], [-4.04, 8.65, 10.96], [-4.04, 4.39, 10.86], [-2.02, 7.19, 10.94], [-4.04, 5.61, 12.92], [-2.02, 0.0, 12.92], [-2.02, 4.37, 12.92], [-4.04, 1.47, 12.92], [-2.02, 3.14, 14.94], [-4.04, 0.0, 14.94], [-4.04, 4.37, 14.94], [-2.02, 7.28, 14.94], [-4.04, 5.61, 16.96], [-2.02, 0.0, 16.96], [-2.02, 4.37, 16.96], [-4.04, 1.47, 16.96], [-2.03, 3.14, 18.97], [-4.05, 8.68, 18.93], [-4.06, 4.39, 19.02], [-2.03, 7.22, 18.96], [-4.05, 5.54, 21.12], [-2.02, 8.69, 20.92], [-2.06, 4.3, 21.05], [-4.03, 1.45, 20.92], [-1.98, 2.97, 22.94], [-3.96, 8.7, 22.89], [-4.07, 4.13, 23.15], [-1.99, 7.27, 22.94], [-10.11, 2.94, 7.02], [-12.12, 8.45, 7.37], [-12.13, 3.96, 6.84], [-10.1, 7.38, 6.78], [-12.13, 5.52, 8.71], [-10.1, 8.58, 8.97], [-10.11, 4.32, 8.81], [-12.12, 1.45, 9.02], [-10.11, 3.16, 10.94], [-12.12, 8.65, 10.96], [-12.13, 4.39, 10.86], [-10.1, 7.19, 10.94], [0.0, 5.61, 12.92], [-10.11, 0.0, 12.92], [-10.11, 4.37, 12.92], [0.0, 1.47, 12.92], [-10.11, 3.14, 14.94], [0.0, 0.0, 14.94], [0.0, 4.37, 14.94], [-10.11, 7.28, 14.94], [0.0, 5.61, 16.96], [-10.11, 0.0, 16.96], [-10.11, 4.37, 16.96], [0.0, 1.47, 16.96], [-10.1, 3.15, 18.97], [-12.13, 8.67, 18.91], [-12.13, 4.38, 19.01], [-10.1, 7.22, 18.96], [-12.13, 5.53, 21.12], [-10.12, 8.73, 20.87], [-10.08, 4.3, 21.05], [-0.01, 1.46, 20.88], [-10.17, 2.95, 22.92], [-12.12, 8.7, 22.82], [-0.02, 4.08, 23.0], [-10.09, 7.3, 22.89], [-4.36, 7.38, 36.45], [-6.25, 7.85, 33.77], [-4.82, 0.4, 31.17], [-4.22, 7.35, 27.42], [-4.2, 4.95, 25.25], [-6.57, 1.01, 36.45], [-8.45, 1.49, 33.77], [-7.02, 2.79, 31.17], [-6.76, 0.43, 28.38], [-6.77, 7.24, 25.68], [-5.46, 4.2, 36.45], [-7.35, 4.67, 33.77], [-5.92, 5.97, 31.17], [-5.32, 4.67, 28.57], [-5.93, 2.69, 26.51], [-9.87, 0.22, 36.45], [-11.76, 0.7, 33.77], [-10.33, 1.99, 31.17], [-10.02, 8.78, 27.89], [-10.4, 6.68, 25.63], [-8.77, 3.4, 36.45], [-10.66, 3.88, 33.77], [-9.23, 5.18, 31.17], [-8.62, 3.11, 28.53], [-8.47, 1.05, 25.42], [-7.67, 6.58, 36.45], [-9.55, 7.06, 33.77], [-8.12, 8.36, 31.17], [-8.03, 6.29, 28.56], [-8.07, 4.57, 25.38], [-1.05, 8.17, 36.45], [-2.94, 8.65, 33.77], [-1.51, 1.2, 31.17], [-1.24, 8.2, 27.8], [-1.27, 6.01, 25.48], [0.05, 2.61, 36.45], [-1.84, 3.08, 33.77], [-0.41, 4.38, 31.17], [0.03, 2.19, 28.74], [0.03, 0.82, 25.29], [-10.98, 5.79, 36.45], [-0.73, 6.26, 33.77], [-11.43, 7.56, 31.17], [-11.24, 5.77, 28.6], [-10.83, 3.58, 26.37], [-3.26, 1.81, 36.45], [-5.14, 2.29, 33.77], [-3.71, 3.59, 31.17], [-3.65, 1.56, 28.56], [-3.78, 0.84, 25.33], [-2.16, 4.99, 36.45], [-4.04, 5.47, 33.77], [-2.61, 6.77, 31.17], [-2.22, 5.16, 28.62], [-1.91, 3.02, 26.52]], "largest_force_eV_per_A": 0.061}, "notes_on_the_results": {"known_limit": "Against measurements of liquid metals on crystals with a gap, this method's works of separation did worse than predicting no change. They are those of ideal, clean faces, and can be many times the measured ones, above all on diamond, SiC and nitrides. ", "warnings": ["The joined cell has rearranged, moving an atom of In in In by 1.3 Å, and another search could end elsewhere.", "The calculated cell of In differs in shape from its measured one by over 5%, so the fit and the strains may not be the real crystal's.", "In the joined cell, through much of the slab of In, some distances between neighbours have changed by about 0.4 Å beyond any strain, so it may no longer have the structure that is named."]}, "run_times": ["structure search with the learned potential PET-MAD and D3 (163 atoms): 221 s on 16 vCPUs (AMD EPYC).", "r²SCAN+rVV10 potentials and edges of a bulk crystal in our DFT code (8 atoms): 5 s on 16 vCPUs (AMD EPYC).", "HSE06 band edges of a bulk crystal in our DFT code (8 atoms): 14 s on 16 vCPUs (Intel Xeon).", "r²SCAN+rVV10 relaxation of a slab in our DFT code, 3 runs (55 to 163 atoms): 72 to 669 s each on 16 vCPUs (Intel Xeon).", "r²SCAN+rVV10 single point of a slab in our DFT code (163 atoms): 239 s on 60 vCPUs (AMD EPYC).", "r²SCAN+rVV10 single point of a slab in our DFT code, 2 runs (55 to 108 atoms): 147 to 274 s each on 16 vCPUs (Intel Xeon)."]}